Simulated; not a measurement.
{"formula": "Sr2Mg12Pt7", "space_group": "P-6", "property": "electric field gradients and quadrupole couplings", "method": {"name": "r²SCAN", "program": "dft", "known_error": "In our tests on 74 crystals, 83 quadrupole couplings of various elements lay typically 10% from the measured ones, and within 25% four times in five, though small ones can be far off."}, "notes": ["Spin–orbit coupling is left out, which can move the gradients at and beside Pt. In our tests it moved some heavy elements' by next to nothing, and Bi's in Bi₂Se₃ by over half."], "caution": "Some of these results are doubtful; see the notes after them.", "values": {"sites": null}, "structure": {"cell": {"a": 10.786, "c": 4.169}, "sites": [["Sr", "1a", 0, 0, 0], ["Sr", "1d", "1/3", "2/3", 0.5], ["Mg", "3j", 0.1009, 0.3876, 0], ["Mg", "3j", 0.3903, 0.2116, 0], ["Mg", "3k", 0.0525, 0.7632, 0.5], ["Mg", "3k", 0.5445, 0.1183, 0.5], ["Pt", "1e", "2/3", "1/3", 0], ["Pt", "3j", 0.0709, 0.6189, 0], ["Pt", "3k", 0.2577, 0.0441, 0.5]], "relaxed_in": "r²SCAN", "starting_structure": "a calculated one from the Alexandria database"}, "ground_state": {"method": "r²SCAN", "program": "dft", "energy_above_hull_meV_per_atom": 0, "magnetic_order": "none"}, "notes_on_the_results": {"notes": ["The gradients are for atoms at rest. Vzz is the tensor's principal value of largest size, in 10²¹ V/m², and η its asymmetry. A site's number counts its element's sites in the structure's order. None is given as a value, since a gradient at Pt didn't settle.", "The gradient at Pt1 didn't settle, since its Vzz of about −1.26 changes by 0.38 on a coarser mesh of k-points.", "At Pt2, Vzz = −4.94 at right angles to c (towards a neighbouring Mg) and η = 0.72. A coarser mesh of k-points changes it by 12%.", "At Pt3, Vzz = ±7.64 and η = 0.98. A coarser mesh of k-points changes it by 8%.", "By Löwdin's projections, Pt2's d orbitals hold 9.50 electrons, and dxy + dx²−y² − (dxz + dyz)/2 − dz² is 0.00, with z along the axis of Vzz; Pt3's d orbitals hold 9.51 electrons, and dxy + dx²−y² − (dxz + dyz)/2 − dz² is 0.00, with z along the axis of Vzz. These counts move charge from anions to cations, so they compare only between sites with like neighbours, and to about 0.03 electron. A positive imbalance makes Vzz more positive, but uneven p orbitals, which aren't counted, often outweigh it.", "Vzz at other sites: Sr1 −1.52, Sr2 −3.13, Mg1 +0.54, Mg2 −0.90, Mg3 −0.18, Mg4 +0.58.", "At another element's site that isn't called unsure, a coarser mesh of k-points may change the gradient by up to a quarter, or by 0.04 × 10²¹ V/m² where it is small."]}, "run_times": {"this_property": ["r²SCAN single point with electric field gradients, 2 runs (21 atoms, 800 eV cutoff): 70 s (300 k-points) and 79 s (540 k-points) on 16 vCPUs (AMD EPYC).", "r²SCAN single point (21 atoms, 300 k-points): 39 s on 16 vCPUs (AMD EPYC).", "Together these used 50 vCPU-minutes."]}}